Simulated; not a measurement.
{"formula": "Ni", "space_group": "P6_3/mmc", "property": "magnetic moments under pressure", "method": {"name": "r²SCAN, from cells of slightly less and more volume with the shape and atoms relaxed, at 0 K", "program": "dft", "known_error": "In our tests of r²SCAN on three strongly magnetic metals, the net moment's fall with pressure was within 12% of the measured one in two of them, but three times too small in YFe₂, and in 29 crystals whose d ln m/d ln V was 1 or more, another meta-GGA found no magnetic order in half, and typically differed by a factor of two in the rest."}, "notes": ["The remaining notes are on the crystal's structure and ground state.", "A crystal with this formula and space group has been made, but this one began from another, predicted structure, and needn't have the same arrangement of atoms.", "r²SCAN can give a metal moments that are too large, or that the real one lacks, and can choose the wrong order."], "caution": "The crystal's structure or ground state is in some doubt; see the notes after the results.", "structure": {"cell": {"a": 2.458, "c": 8.069}, "sites": [["Ni", "2a", 0, 0, 0], ["Ni", "2c", "1/3", "2/3", 0.25]], "relaxed_in": "r²SCAN", "starting_structure": "a calculated one from the Alexandria database"}, "values": {"log_moment_slope_with_log_volume": 0.54, "hydrostatic_bulk_modulus_GPa": 199}, "measured": ["Measured on Ni (fcc, Fm-3m): bulk modulus 188 GPa (0 K).", "Measured on Ni (Fm-3m): bulk modulus 190 GPa (polycrystal, 300 K)."], "ground_state": {"method": "r²SCAN", "program": "dft", "energy_above_hull_meV_per_atom": 17, "magnetic_order": "ferromagnetic"}, "notes_on_the_results": {"notes": ["With 2% less and more volume (steps of 0.02 in ln V), and the shape and atoms relaxed, in the same magnetic order, the pressure changes by +4.28 and −3.69 GPa, which is a bulk modulus of 199 GPa. Each 1% of volume changes a by 0.32% and c by 0.36%.", "The integral of the spin density's size, which is 0.90 μB per atom, changes by −1.07% when squeezed and by +1.08% when stretched, so d ln m/d ln V is 0.54. The net moment changes by −0.005 and +0.005 μB per formula unit.", "The remaining notes are on the crystal's structure and ground state.", "Another structure of this formula, a measured one (COD 9013024) in space group Fm-3m, lies 17 meV per atom below the crystal."]}, "run_times": {"this_property": ["r²SCAN relaxation in a fixed cell, 7 runs (4 atoms, 6,561 k-points, spin-polarised, 1 step): 12 to 16 s each on 16 vCPUs (AMD EPYC), summing to 99 s."]}}